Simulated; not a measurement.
{"formula": "Sr2Zn2O2SeS", "space_group": "P3m1", "property": "point defect", "of": {"defect": "Sr vacancy", "site": ["Sr", "1b", "1/3", "2/3", 0.4887]}, "method": {"name": "r²SCAN supercell at one k-point, searched from several starting structures in PBEsol, corrected for its size, and set against HSE06's band edges", "program": "VASP 6.6.1, with our DFT code for the band edges and the permittivity, and pydefect 0.10.1 for the correction", "known_error": "This sort of defect wasn't checked systematically, but donors' levels deeper than 0.1 eV were 0.4 eV from measured ones on average, and anion vacancies' 0.6 eV, and localised holes were up to 0.8 eV too deep; formation energies were 0.5 eV off for Schottky and Frenkel pairs, nearly all in halides, and a like calculation of neutral oxygen vacancies was 0.8 eV off."}, "notes": ["At a charge of 0 or above, the vacancy's holes can bond the anions around it in many ways. So further starting structures brought those anions together, or moved one towards the empty site. The most promising new structures, if any, were also relaxed in r²SCAN, and count where it finds them clearly lower. A still lower one isn't ruled out.", "The remaining notes are on the crystal's structure and ground state.", "The gap in r²SCAN is typically 20 to 30% too narrow, by our tests."], "caution": "Some of these results are doubtful; see the notes after them.", "structure": {"cell": {"a": 3.968, "c": 11.684}, "sites": [["Sr", "1a", 0, 0, 0], ["Sr", "1b", "1/3", "2/3", 0.4887], ["Zn", "1c", "2/3", "1/3", 0.2643], ["Zn", "1c", "2/3", "1/3", 0.7754], ["O", "1c", "2/3", "1/3", 0.4257], ["O", "1c", "2/3", "1/3", 0.9369], ["Se", "1a", 0, 0, 0.6931], ["S", "1b", "1/3", "2/3", 0.1945]], "relaxed_in": "r²SCAN", "starting_structure": "a calculated one from the Open Quantum Materials Database"}, "values": {"host_band_gap_eV": 3.1, "stable_charges": null, "transition_levels": [{"charges": "0/-1", "above_valence_band_eV": null, "below_conduction_band_eV": null}, {"charges": "-1/-2", "above_valence_band_eV": 1.07, "below_conduction_band_eV": 2.03, "kind": "hole localised at the defect"}], "formation_energy_with_fermi_level_at_valence_band_top_eV": {"+4": 1.33, "+2": 2.75, "0": null, "-1": 4.97, "-2": 6.04}, "formation_energy_with_fermi_level_in_mid_gap_eV": 2.94, "growth_for_these_energies": {"favours_the_defect": "most", "chemical_potentials_from_elements_at_0_K_eV": {"Sr": -3.85}, "in_equilibrium_with": ["solid ZnO from the Materials Project", "solid SrZnOS from OQMD", "solid ZnS from the Materials Project", "solid SrSO₄ from the Materials Project"]}, "opposite_growth": {"chemical_potentials_from_elements_at_0_K_eV": {"Sr": -2.77}, "in_equilibrium_with": ["solid ZnO from the Materials Project", "solid Sr₄Zn₅₁ from the Materials Project", "solid SrZnO₂ from the Materials Project"], "adds_to_formation_energy_eV": 1.09}, "unpaired_electrons": {"-1": 1, "-2": 0}, "capture_of_a_carrier": {"charge_before": -1, "captures": "electron", "zero_phonon_line_eV": 2.03, "relaxation_energy_eV": 0.7, "mean_phonon_energy_meV": 30, "huang_rhys_factor": 23.3, "classical_barrier_to_nonradiative_capture_eV": 0.63, "emission_peak_if_radiative_eV": 1.33, "emission_width_at_300_K_eV": 0.47}}, "ground_state": {"method": "r²SCAN", "program": "our DFT code", "energy_above_hull_meV_per_atom": 3, "magnetic_order": "none"}, "notes_on_the_results": {"notes": ["Charges from +4 to −2 were calculated, in a supercell of 56 atoms whose images lie 10.5 Å apart. There, at one mean-value k-point, away from Γ, VASP relaxed 30 defect structures with PBEsol, and then, with r²SCAN, the best at each charge that the defect held. A relaxation stops, often at its first step in the second functional, once it is predicted to gain under 4 meV more in the first or 8 meV in the second, and that gain is counted. One that runs out of steps may have up to 50 meV left. The size correction (after Kumagai and Oba) uses a static permittivity of 9.2 to 10.9 by axis. Of two sites it is on the one that is lowest at a charge of −2, by 0.05 eV in PBEsol. Its other charges were started only there, and on another site its levels may differ.", "Aligned by the mean electrostatic potential, HSE06's valence-band top lies 0.39 eV below r²SCAN's, and its conduction-band bottom 0.18 eV above r²SCAN's, whose gap is 2.53 eV with the supercell's settings. Unless it is said below, a deep level stays put while those edges move, so its depth changes by that edge's shift.", "The level (0/−1) isn't given: a further hole may well be held like the one before it, but this method can't show how deeply. At the level (−1/−2) the hole is localised on a single O (one with 2 Sr and 1 Zn neighbours). Its energy is taken from the orbital that it empties, in the distorted cell with that orbital filled, since r²SCAN would spread it out, and moves with the valence-band top from r²SCAN to HSE06.", "At a charge of −2, its 3 nearest O (at first 2.41 Å away) move about 0.3 Å outwards. At a charge of +2, one Se atom nearby moves 2.7 Å, into the empty site, and then has 2 O at 1.83 Å. At a charge of +4, one Se atom nearby moves 3.3 Å, into the empty site, and then has 3 O at 1.74 Å. At a charge of −1 the defect has the localised hole. 84% of its orbital is on one O. The O's bond to Zn, of 1.84 Å, lengthens by 0.07 Å, and its 2 bonds to Sr, of 2.30 Å, lengthen by 0.18 Å.", "These energies put the crystal 3 meV per atom above its competing phases of other formulas, which is within the functional's error, so it is taken as level with them, which narrows the chemical potentials' range or fixes them.", "At a charge of −1 the defect can capture an electron from the conduction-band bottom, which frees 2.03 eV. The atoms then move, by 2.6 amu^½ Å in mass-weighted distance, and give 0.70 eV to phonons, so the emission peaks at 1.33 eV. Of that relaxation, 0.18 eV is the correction for the cell's size, mostly for the ions' polarisation beyond it. The motion and its forces are only those within the cell. By the forces that set off that motion, the phonons' mean energy is 30 meV, and so the Huang–Rhys factor is 23. That makes the band 0.34 eV wide at half its height in the cold, and 0.47 eV at 300 K. The two states' parabolas cross 0.63 eV up, which is the classical barrier to capture without light. Any error in HSE06's gap passes into these energies. Stiff modes rule the phonons' mean energy, so the Huang–Rhys factor is a lower bound. In our tests in GaN, this method's emission peaks were 0.15 to 0.9 eV too low.", "Where this defect's charge is +4, +3, +2 or +1, an atom has left its site, or a carrier lies some way off, so the defect has no clear centre. The size correction's point charge is then put at whichever of several places, among the defect's parts, makes the correction largest. One point charge describes so extended a defect only roughly, so those energies and their levels are less sure.", "These further numbers aren't settled. By r²SCAN's own states, at +4, +3, +2, +1, 0, −1 and −2, without the trapped one, the metastable (0/−1) lies 0.16 eV above the valence-band top, and (+2/−2) lies 0.82 eV above the valence-band top. A carrier in a wide orbital is counted from its band edge there, and moves with it from r²SCAN to HSE06. The energy of so spread a hole depends on the cell. At its one k-point, the perfect crystal's highest filled level lies 0.15 eV below the valence-band top.", "Whether a charge more positive than 0 is stable isn't known, since that turns on an energy that this method can't give.", "These numbers aren't settled, and are only for information. The charges that came out stable are +4, +2, −1 and −2. With the Fermi level at the valence-band top, the formation energy came out at 2.33 eV at a charge of +3, 4.13 eV at +1 and 4.86 eV or less at 0. A bound isn't a run's energy, but that of the next charge with a weakly bound carrier added. Counted from the valence-band top, the runs put the level (+4/+2) at 0.71 eV and the level (+2/−1) at 0.74 eV.", "O₂ is taken as no richer than at 1000 K and 1 bar, and all else is at 0 K. With the Fermi level less than 0.08 eV below the conduction-band bottom its energy is below zero, so it would form until it had pushed the Fermi level back.", "The size correction reaches 2.0 eV, so the energy at a charge of +4 is less sure. At a charge of +4 it has in effect become Se on Sr's site beside a vacancy of Se. No barrier to that change was calculated, so a plain vacancy may persist, with other levels. Only the nearest neighbours are listed, so longer bonds may be left out. HSE06 often makes so wide a gap too narrow, by a few tenths of an eV or, in the widest, by over 2 eV, so levels may lie further from one edge or both than is given, and one just inside the true gap may be missed. The edges' error also passes into the formation energies of charged states, and of those with a shallow or localised carrier."]}, "run_times": {"this_property": ["Our DFT code, r²SCAN single point (8 atoms, 72 k-points): 7 s on 4 vCPUs (AMD EPYC).", "Our DFT code, HSE06 single point (8 atoms, 72 k-points): 36 s on 16 vCPUs (AMD EPYC).", "Our DFT code, r²SCAN single point with band energies (8 atoms, 144 k-points, bands at 4 k-points): 7 s on 4 vCPUs (AMD EPYC).", "Our DFT code, r²SCAN DFPT Γ-point phonons, permittivity and Born charges with their ground state (8 atoms, 144 k-points, further k-points of its own for the field's response): 40 s on 16 vCPUs (AMD EPYC).", "pydefect, finite-size charge corrections, 31 runs: 2 to 5 s each on 4 vCPUs, summing to 75 s.", "Its runs, timed or not, include those on the perfect crystal, and any on an element, but not those behind its hull of competing phases."]}}